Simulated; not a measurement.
{"formula": "Ca2NiSn2", "space_group": "C2/m", "property": "Bader charges", "method": {"name": "r²SCAN, with Bader's analysis of the density", "program": "our DFT code", "known_error": "In our tests on over 100 crystals, our DFT code's and VASP's mean charges of an element differed by 0.01 e in the median, and by about 0.3 e at most, in perchlorates, where our DFT code's match a calculation with all the electrons."}, "notes": ["Sites are numbered by element in the order of the structure's list, and are given only where an element's atoms differ by 0.05 e or more.", "A Bader charge is not an oxidation state: in a salt it's usually smaller, and in an alloy it also counts how the atoms share the space.", "Our own script averages the atoms' charges, and gives any maximum of the density on a bond between two like atoms of a non-metal or metalloid to those atoms.", "Electrons between the atoms, as in an electride, count as an atom's unless the density has a maximum there.", "The values leave out spin–orbit coupling."], "structure": {"cell": {"a": 11.145, "b": 4.545, "c": 10.997, "beta": 117.95}, "sites": [["Ca", "4i", 0.0015, 0, 0.3343], ["Ca", "4i", 0.186, 0, 0.1093], ["Ni", "4i", 0.279, 0, 0.6483], ["Sn", "4i", 0.3364, 0, 0.438], ["Sn", "4i", 0.4876, 0, 0.1278]], "relaxed_in": "r²SCAN", "starting_structure": "a calculated one from the Materials Cloud three-dimensional crystals database, as copied in the data set Massive Atomic Diversity"}, "values": {"mean_charges_e": {"Ca": 1.36, "Ni": -0.73, "Sn": -0.99}, "charges_of_unlike_sites_e": {"Sn1": -0.6, "Sn2": -1.39}, "mean_basin_volumes_Å3": {"Ca": 15.1, "Ni": 21.1, "Sn": 35.9}}, "ground_state": {"method": "r²SCAN", "program": "our DFT code", "energy_above_hull_meV_per_atom": 0, "magnetic_order": "none"}, "run_times": {"this_property": ["Our DFT code, r²SCAN single point with Bader charges (10 atoms, 450 k-points): 11 s on 16 vCPUs (AMD EPYC)."]}}